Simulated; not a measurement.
{"formula": "Rb2Al2O(OH)6", "space_group": "Aea2", "property": "relaxed structure and formation energy", "method": {"name": "r²SCAN", "program": "dft", "known_error": "On oxides and halides in our tests, it missed measured formation enthalpies by 0.07 eV per atom and volumes by 1% on average. Its competing phases and elements may have used any of our builds. Put on one zero, their energies agreed within 0.13 meV per atom in nine of ten, but about one magnetic run in fifty ended in another state."}, "notes": ["A learned potential took the relaxation's first steps, and DFT finished it. No distortion of lower symmetry was looked for, except any that an order of spins or orbitals brings, so the crystal may be unstable against one.", "The hull is built from a list of measured and predicted phases of these elements, in the same method. Most of those were relaxed by a learned potential and then loosely by DFT, which in a few left the potential's cell as it was.", "The formation energy leaves out zero-point energy, which matters with so much hydrogen.", "A label such as O1 counts that element's sites, in the structure's order.", "The formation energy is relative to bcc Rb, fcc Al, O₂ molecules and H₂ molecules.", "Our list of phases has no other structure of this formula, so none was compared.", "The gap in r²SCAN is typically 20 to 30% too narrow, by our tests."], "values": {"formation_energy_eV_per_atom": -1.903, "energy_above_hull_meV_per_atom": 0, "cohesive_energy_eV_per_atom": 4.41, "band_gap_eV": 5.18, "gap_is_direct": true, "least_direct_gap_eV": 5.18, "density_g_per_cm3": 2.82, "volume_Å3_per_atom": 11.89, "magnetic_order": "none", "dimensions_of_bonding": 3, "is_polar": true, "nearest_neighbours_Å": {"O–H": 0.97, "Al–O": 1.72, "Rb–O": 2.88}, "neighbours": {"Rb": "8 O at 2.88 to 3.31 Å [2 more O at 3.71 to 3.77 Å]", "Al": "4 O (1 at 1.72, 2 at 1.77 and 1 at 1.78 Å) [AlO₄ tetrahedron, angles 105 to 115°]", "O1": "2 Al at 1.72 Å (136° apart) and 2 Rb at 2.94 Å", "O2": "1 H at 0.97 Å, 1 Al at 1.77 Å and 3 Rb (1 at 2.88, 1 at 3.05 and 1 at 3.31 Å)", "O3 and O4": "1 H at 0.98 Å, 1 Al at 1.77 to 1.78 Å and 2 Rb at 2.88 to 3.20 Å", "H1": "1 O at 0.97 Å, facing 1 O at 2.14 Å (O–H···O 162°)", "H2 and H3": "1 O at 0.98 Å, facing 1 O at 1.82 to 1.83 Å (O–H···O 173 to 176°)"}, "shortest_distances_of_other_pairs_Å": {"Al–Al": 3.2, "Rb–Al": 3.69, "Rb–Rb": 3.96}, "lowest_mixture_of_other_formulas": [{"formula": "RbOH·H2O", "space_group": "Cmc2_1", "share_of_atoms": 0.529, "formation_energy_eV_per_atom": -1.292, "structure_is_from": "the Materials Project"}, {"formula": "AlO(OH)", "space_group": "Pnma", "share_of_atoms": 0.353, "formation_energy_eV_per_atom": -2.498, "structure_is_from": "the Materials Project"}, {"formula": "RbAlO2", "space_group": "Pbca", "share_of_atoms": 0.118, "formation_energy_eV_per_atom": -2.786, "structure_is_from": "OQMD"}], "energy_above_that_mixture_meV_per_atom": -10}, "structure": {"cell": {"a": 10.306, "b": 7.663, "c": 10.237}, "sites": [["Rb", "8b", 0.2016, 0.0274, 0], ["Al", "8b", -0.0003, 0.2914, 0.2349], ["O", "4a", 0, 0, 0.7972], ["O", "8b", 0.0517, 0.2249, 0.5708], ["O", "8b", 0.1153, 0.3324, 0.8263], ["O", "8b", 0.1496, 0.1817, 0.251], ["H", "8b", -0.0002, 0.3195, 0.9993], ["H", "8b", 0.123, 0.4552, 0.8008], ["H", "8b", 0.2294, 0.2431, 0.274]], "relaxed_in": "r²SCAN", "before_relaxation": {"source": "a calculated one from the Open Quantum Materials Database", "space_group": "Aea2", "cell": {"a": 10.166, "b": 7.59, "c": 10.105}, "sites": [["Rb", "8b", 0.2028, 0.0237, 0], ["Al", "8b", 0.0006, 0.2903, 0.2312], ["O", "4a", 0, 0, 0.7981], ["O", "8b", 0.0501, 0.2214, 0.5637], ["O", "8b", 0.1177, 0.3364, 0.8219], ["O", "8b", 0.1527, 0.1787, 0.2493], ["H", "8b", 0.0035, 0.3236, 0.9906], ["H", "8b", 0.1278, 0.4627, 0.7954], ["H", "8b", 0.2346, 0.2435, 0.2736]]}}, "notes_on_the_results": {"notes": ["Through its 4 O, Al shares a corner with 1 Al (Al–O–Al 136°). That count leaves out Rb.", "The relaxed crystal is itself among the listed phases, one from OQMD.", "No moments survive from a start with parallel spins.", "The band gap is direct, at Γ."]}, "run_times": {"relaxation_and_ground_state": ["The learned potential PET-MAD, first guess at the structure, which DFT may not use (34 atoms): 20 s on 4 vCPUs (Intel Xeon).", "r²SCAN single point, 2 runs (34 atoms): 38 s (96 k-points) and 41 s (32 k-points, spin-polarised) on 4 vCPUs (Intel Xeon).", "r²SCAN relaxation (34 atoms, 32 k-points, 6 steps): 30 s on 16 vCPUs (AMD EPYC).", "r²SCAN single point with band energies (34 atoms, 32 k-points, bands at 54 k-points): 12 s on 16 vCPUs (AMD EPYC).", "r²SCAN single point with band energies (34 atoms, 32 k-points, bands at 4 k-points): 19 s on 4 vCPUs (Intel Xeon).", "Together these used 19 vCPU-minutes."]}}